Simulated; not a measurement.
{"material": "Ge₀.₈₇₅Sn₀.₁₂₅/Si₀.₃₁₂₅Ge₀.₅₆₂₅Sn₀.₁₂₅ on Ge₀.₈₇₅Sn₀.₁₂₅(001)", "family": "junctions of silicon, germanium and tin", "design": {"substrate": "Ge0.875Sn0.125", "face": "001", "first": "Ge0.875Sn0.125", "second": "Si0.3125Ge0.5625Sn0.125"}, "junction": "Ge₀.₈₇₅Sn₀.₁₂₅/Si₀.₃₁₂₅Ge₀.₅₆₂₅Sn₀.₁₂₅ on Ge₀.₈₇₅Sn₀.₁₂₅(001)", "substrate": "Ge0.875Sn0.125", "face": "001", "method": "VASP. Each layer is strained to the substrate's lattice and relaxed in r²SCAN+rVV10. Its band edges are HSE06's, plus the shift that spin–orbit coupling gives the valence edge in r²SCAN. A superlattice of the two, relaxed in r²SCAN, lines them up. An alloy's conduction edge is the centre of its lowest unfolded valley. Its valence edge comes from the centre of its cell's three top levels, split again by the standard three-band formula, with its parents' calculated splitting under this strain and the cell's own strength of spin–orbit coupling.", "check_against_measurements": {"summary": "Against 19 measured junctions on (001), the barrier for holes missed by 0.10 eV on average, which passed narrowly. Most were measured by only one laboratory each, 17 have pure silicon as one side, and only three differ in tin, by up to 10%. The four barriers for electrons all join silicon to alloys with at most 35% germanium, so those in germanium-rich or tin alloys are unchecked, as are junctions of germanium with its tin alloys, the (110) face and the gaps.", "properties": {"barrier for holes": {"bar": "met", "least_change_taken_as_resolved": "0.2 eV"}, "barrier for electrons": {"bar": "missed, with only four measured junctions against the six needed, though those were 0.05 eV off on average", "least_change_taken_as_resolved": "0.2 eV"}}}, "limits": "The atoms are at rest and the interfaces abrupt. Each layer is taken as coherent and uniform, whether or not it could be grown so. This method's gaps are mostly too small, by up to about 0.3 eV in cubic III–V compounds, 0.5 in cubic II–VI ones and 0.9 in ZnO, so it can close a narrow gap that is really open. Against the centre of the top levels in cells of 256 atoms, in r²SCAN without spin–orbit coupling, an alloy's valence edge was mostly within 0.04 eV, but up to 0.12 too low in alloys of very unlike anions, whose highest, partly localised level lay up to 0.18 above it. The small cell also mixes the valleys, so the conduction edge can lie 0.3 eV above the cell's lowest level, and is then uncertain by about 0.1.", "definition": "A barrier is the step in energy that a carrier meets in passing from the first layer into the second, as the mean of the superlattice's two interfaces. For electrons it is the second layer's conduction edge less the first's, and for holes the first layer's valence edge less the second's.", "barriers_eV": {"HSE06": {"electrons": 0.191, "holes": 0.117}, "HSE06 with spin–orbit coupling": {"electrons": 0.191, "holes": 0.178}}, "alignment_as_calculated": "of type I, with both carriers in the first layer, though its smaller barrier is near enough to zero for the method's error to change the type", "first_layer": {"material": "Ge0.875Sn0.125", "cell": "one special quasirandom structure of 32 atoms", "unstrained_a_by_Vegards_law_A": 5.761, "mean_strain_in_plane_percent": 0.0, "strain_along_growth_axis_percent": 0.17, "mean_tensile_stress_in_plane_GPa": -0.2, "mean_bond_lengths_A": {"Ge–Ge": 2.467, "Ge–Sn": 2.59, "Sn–Sn": 2.713}, "band_gap_eV": {"HSE06": 0.383, "HSE06 with spin–orbit coupling": 0.268}, "HSE06_valleys_above_conduction_edge_eV": {"Γ": [0.0], "L": [0.22, 0.17, 0.19, 0.18], "Δ": [0.57, 0.57, 0.55], "X": [0.73, 0.67, 0.68]}, "splitting_of_top_two_valence_bands_from_its_parents_under_this_strain_eV": 0.0, "small_cells_own_highest_level_above_the_valence_edge_eV": 0.025, "structure_before_relaxing": {"cell_A": [[8.147, 0.0, 0.0], [0.0, 8.147, 0.0], [0.0, 0.0, 11.522]], "symbols": ["Ge", "Ge", "Ge", "Ge", "Ge", "Ge", "Ge", "Ge", "Ge", "Ge", "Ge", "Ge", "Ge", "Ge", "Ge", "Ge", "Ge", "Ge", "Ge", "Sn", "Ge", "Sn", "Ge", "Sn", "Ge", "Ge", "Ge", "Ge", "Ge", "Ge", "Sn", "Ge"], "positions_A": [[0.0, 0.0, 0.72], [2.037, 0.0, 2.16], [2.037, 2.037, 3.601], [0.0, 2.037, 5.041], [0.0, 0.0, 6.481], [2.037, 0.0, 7.921], [2.037, 2.037, 9.362], [0.0, 2.037, 10.802], [0.0, 4.074, 0.72], [2.037, 4.074, 2.16], [2.037, 6.11, 3.601], [0.0, 6.11, 5.041], [0.0, 4.074, 6.481], [2.037, 4.074, 7.921], [2.037, 6.11, 9.362], [0.0, 6.11, 10.802], [4.074, 0.0, 0.72], [6.11, 0.0, 2.16], [6.11, 2.037, 3.601], [4.074, 2.037, 5.041], [4.074, 0.0, 6.481], [6.11, 0.0, 7.921], [6.11, 2.037, 9.362], [4.074, 2.037, 10.802], [4.074, 4.074, 0.72], [6.11, 4.074, 2.16], [6.11, 6.11, 3.601], [4.074, 6.11, 5.041], [4.074, 4.074, 6.481], [6.11, 4.074, 7.921], [6.11, 6.11, 9.362], [4.074, 6.11, 10.802]]}, "structure_after_relaxing": {"cell_A": [[8.147, 0.0, 0.0], [0.0, 8.147, 0.0], [0.0, 0.0, 11.541]], "symbols": ["Ge", "Ge", "Ge", "Ge", "Ge", "Ge", "Ge", "Ge", "Ge", "Ge", "Ge", "Ge", "Ge", "Ge", "Ge", "Ge", "Ge", "Ge", "Ge", "Sn", "Ge", "Sn", "Ge", "Sn", "Ge", "Ge", "Ge", "Ge", "Ge", "Ge", "Sn", "Ge"], "positions_A": [[0.02, 0.002, 0.722], [2.008, -0.015, 2.188], [1.954, 2.051, 3.509], [0.035, 2.051, 4.994], [0.097, -0.003, 6.365], [1.994, -0.034, 7.928], [1.955, 2.035, 9.296], [0.023, 2.057, 10.826], [0.034, 4.079, 0.741], [2.006, 4.086, 2.186], [2.021, 6.091, 3.608], [0.019, 6.095, 5.022], [0.02, 4.077, 6.444], [2.008, 4.102, 7.937], [2.012, 6.108, 9.41], [0.098, 6.101, 10.921], [4.058, -0.066, 0.822], [6.143, -0.032, 2.165], [6.198, 2.034, 3.533], [4.046, 2.046, 5.008], [3.959, -0.083, 6.471], [6.135, 0.053, 7.854], [6.204, 2.132, 9.365], [4.064, 2.052, 10.833], [4.043, 4.139, 0.843], [6.143, 4.102, 2.167], [6.13, 6.109, 3.63], [4.056, 6.088, 5.034], [4.061, 4.14, 6.548], [6.147, 4.039, 7.863], [6.114, 6.036, 9.491], [3.961, 6.097, 10.934]]}}, "second_layer": {"material": "Si0.3125Ge0.5625Sn0.125", "cell": "one special quasirandom structure of 32 atoms", "unstrained_a_by_Vegards_law_A": 5.692, "mean_strain_in_plane_percent": 1.21, "strain_along_growth_axis_percent": -1.11, "mean_tensile_stress_in_plane_GPa": 1.7, "mean_bond_lengths_A": {"Ge–Ge": 2.47, "Ge–Sn": 2.596, "Si–Ge": 2.427, "Si–Si": 2.409, "Si–Sn": 2.565, "Sn–Sn": 2.725}, "band_gap_eV": {"HSE06": 0.691, "HSE06 with spin–orbit coupling": 0.637}, "HSE06_valleys_above_conduction_edge_eV": {"Δ": [0.26, 0.26, 0.0], "X": [0.32, 0.32, 0.11], "L": [0.12, 0.16, 0.14, 0.13], "Γ": [0.48]}, "splitting_of_top_two_valence_bands_from_its_parents_under_this_strain_eV": 0.121, "small_cells_own_highest_level_above_the_valence_edge_eV": -0.033, "structure_before_relaxing": {"cell_A": [[8.147, 0.0, 0.0], [0.0, 8.147, 0.0], [0.0, 0.0, 11.256]], "symbols": ["Si", "Ge", "Ge", "Ge", "Ge", "Ge", "Si", "Sn", "Ge", "Si", "Ge", "Si", "Ge", "Ge", "Si", "Si", "Ge", "Si", "Ge", "Ge", "Si", "Ge", "Ge", "Ge", "Sn", "Sn", "Ge", "Ge", "Ge", "Sn", "Si", "Si"], "positions_A": [[0.0, 0.0, 0.703], [2.037, 0.0, 2.11], [2.037, 2.037, 3.517], [0.0, 2.037, 4.924], [0.0, 0.0, 6.331], [2.037, 0.0, 7.738], [2.037, 2.037, 9.145], [0.0, 2.037, 10.552], [0.0, 4.074, 0.703], [2.037, 4.074, 2.11], [2.037, 6.11, 3.517], [0.0, 6.11, 4.924], [0.0, 4.074, 6.331], [2.037, 4.074, 7.738], [2.037, 6.11, 9.145], [0.0, 6.11, 10.552], [4.074, 0.0, 0.703], [6.11, 0.0, 2.11], [6.11, 2.037, 3.517], [4.074, 2.037, 4.924], [4.074, 0.0, 6.331], [6.11, 0.0, 7.738], [6.11, 2.037, 9.145], [4.074, 2.037, 10.552], [4.074, 4.074, 0.703], [6.11, 4.074, 2.11], [6.11, 6.11, 3.517], [4.074, 6.11, 4.924], [4.074, 4.074, 6.331], [6.11, 4.074, 7.738], [6.11, 6.11, 9.145], [4.074, 6.11, 10.552]]}, "structure_after_relaxing": {"cell_A": [[8.147, 0.0, 0.0], [0.0, 8.147, 0.0], [0.0, 0.0, 11.258]], "symbols": ["Si", "Ge", "Ge", "Ge", "Ge", "Ge", "Si", "Sn", "Ge", "Si", "Ge", "Si", "Ge", "Ge", "Si", "Si", "Ge", "Si", "Ge", "Ge", "Si", "Ge", "Ge", "Ge", "Sn", "Sn", "Ge", "Ge", "Ge", "Sn", "Si", "Si"], "positions_A": [[-0.013, -0.114, 0.786], [2.011, -0.034, 2.099], [2.013, 2.026, 3.48], [0.027, 1.988, 4.947], [0.029, -0.039, 6.35], [2.063, -0.021, 7.721], [2.106, 1.998, 9.027], [0.049, 1.987, 10.565], [0.118, 4.209, 0.684], [1.965, 4.11, 2.19], [2.004, 6.123, 3.541], [0.031, 6.152, 4.946], [0.087, 4.106, 6.261], [2.053, 4.104, 7.763], [2.037, 6.17, 9.154], [0.034, 6.189, 10.549], [4.076, -0.043, 0.715], [6.129, -0.04, 2.111], [6.125, 1.894, 3.574], [4.041, 1.972, 4.935], [4.047, -0.028, 6.346], [6.088, -0.057, 7.701], [6.036, 1.923, 9.12], [4.015, 1.909, 10.468], [3.965, 4.102, 0.609], [6.181, 4.094, 2.195], [6.136, 6.24, 3.639], [4.036, 6.168, 4.936], [3.993, 4.092, 6.253], [6.104, 4.126, 7.757], [6.126, 6.227, 9.246], [4.056, 6.234, 10.453]]}}, "superlattice_before_relaxing": {"cell_A": [[8.147, 0.0, 0.0], [0.0, 8.147, 0.0], [0.0, 0.0, 34.198]], "symbols": ["Ge", "Ge", "Ge", "Ge", "Ge", "Ge", "Ge", "Ge", "Ge", "Ge", "Ge", "Ge", "Ge", "Ge", "Ge", "Ge", "Ge", "Ge", "Ge", "Sn", "Ge", "Sn", "Ge", "Sn", "Ge", "Ge", "Ge", "Ge", "Ge", "Ge", "Sn", "Ge", "Ge", "Ge", "Ge", "Ge", "Ge", "Ge", "Ge", "Ge", "Ge", "Ge", "Ge", "Sn", "Ge", "Ge", "Ge", "Ge", "Si", "Ge", "Ge", "Ge", "Ge", "Ge", "Si", "Sn", "Ge", "Si", "Ge", "Si", "Ge", "Ge", "Si", "Si", "Ge", "Si", "Ge", "Ge", "Si", "Ge", "Ge", "Ge", "Sn", "Sn", "Ge", "Ge", "Ge", "Sn", "Si", "Si", "Si", "Ge", "Ge", "Ge", "Ge", "Si", "Ge", "Si", "Ge", "Si", "Ge", "Ge", "Sn", "Sn", "Ge", "Ge"], "positions_A": [[0.02, 0.002, 0.722], [2.008, 8.133, 2.188], [1.954, 2.051, 3.509], [0.035, 2.051, 4.994], [0.097, 8.144, 6.365], [1.994, 8.113, 7.928], [1.955, 2.035, 9.296], [0.023, 2.057, 10.826], [0.034, 4.079, 0.741], [2.006, 4.086, 2.186], [2.021, 6.091, 3.608], [0.019, 6.095, 5.022], [0.02, 4.077, 6.444], [2.008, 4.102, 7.937], [2.012, 6.108, 9.41], [0.098, 6.101, 10.921], [4.058, 8.081, 0.822], [6.143, 8.116, 2.165], [6.198, 2.034, 3.533], [4.046, 2.046, 5.008], [3.959, 8.064, 6.471], [6.135, 0.053, 7.854], [6.204, 2.132, 9.365], [4.064, 2.052, 10.833], [4.043, 4.139, 0.843], [6.143, 4.102, 2.167], [6.13, 6.109, 3.63], [4.056, 6.088, 5.034], [4.061, 4.14, 6.548], [6.147, 4.039, 7.863], [6.114, 6.036, 9.491], [3.961, 6.097, 10.934], [0.02, 0.002, 12.263], [2.008, 8.133, 13.729], [1.954, 2.051, 15.05], [0.035, 2.051, 16.535], [0.034, 4.079, 12.282], [2.006, 4.086, 13.727], [2.021, 6.091, 15.149], [0.019, 6.095, 16.563], [4.058, 8.081, 12.363], [6.143, 8.116, 13.706], [6.198, 2.034, 15.074], [4.046, 2.046, 16.549], [4.043, 4.139, 12.384], [6.143, 4.102, 13.708], [6.13, 6.109, 15.171], [4.056, 6.088, 16.576], [8.134, 8.033, 18.098], [2.011, 8.114, 19.411], [2.013, 2.026, 20.792], [0.027, 1.988, 22.258], [0.029, 8.108, 23.662], [2.063, 8.126, 25.033], [2.106, 1.998, 26.339], [0.049, 1.987, 27.877], [0.118, 4.209, 17.995], [1.965, 4.11, 19.502], [2.004, 6.123, 20.853], [0.031, 6.152, 22.257], [0.087, 4.106, 23.573], [2.053, 4.104, 25.075], [2.037, 6.17, 26.465], [0.034, 6.189, 27.861], [4.076, 8.105, 18.026], [6.129, 8.107, 19.422], [6.125, 1.894, 20.886], [4.041, 1.972, 22.246], [4.047, 8.119, 23.658], [6.088, 8.09, 25.013], [6.036, 1.923, 26.432], [4.015, 1.909, 27.779], [3.965, 4.102, 17.92], [6.181, 4.094, 19.507], [6.136, 6.24, 20.951], [4.036, 6.168, 22.248], [3.993, 4.092, 23.565], [6.104, 4.126, 25.069], [6.126, 6.227, 26.558], [4.056, 6.234, 27.764], [8.134, 8.033, 29.356], [2.011, 8.114, 30.668], [2.013, 2.026, 32.049], [0.027, 1.988, 33.516], [0.118, 4.209, 29.253], [1.965, 4.11, 30.76], [2.004, 6.123, 32.111], [0.031, 6.152, 33.515], [4.076, 8.105, 29.284], [6.129, 8.107, 30.68], [6.125, 1.894, 32.143], [4.041, 1.972, 33.504], [3.965, 4.102, 29.178], [6.181, 4.094, 30.764], [6.136, 6.24, 32.208], [4.036, 6.168, 33.506]]}, "superlattice_after_relaxing": {"cell_A": [[8.147, 0.0, 0.0], [0.0, 8.147, 0.0], [0.0, 0.0, 34.198]], "symbols": ["Ge", "Ge", "Ge", "Ge", "Ge", "Ge", "Ge", "Ge", "Ge", "Ge", "Ge", "Ge", "Ge", "Ge", "Ge", "Ge", "Ge", "Ge", "Ge", "Sn", "Ge", "Sn", "Ge", "Sn", "Ge", "Ge", "Ge", "Ge", "Ge", "Ge", "Sn", "Ge", "Ge", "Ge", "Ge", "Ge", "Ge", "Ge", "Ge", "Ge", "Ge", "Ge", "Ge", "Sn", "Ge", "Ge", "Ge", "Ge", "Si", "Ge", "Ge", "Ge", "Ge", "Ge", "Si", "Sn", "Ge", "Si", "Ge", "Si", "Ge", "Ge", "Si", "Si", "Ge", "Si", "Ge", "Ge", "Si", "Ge", "Ge", "Ge", "Sn", "Sn", "Ge", "Ge", "Ge", "Sn", "Si", "Si", "Si", "Ge", "Ge", "Ge", "Ge", "Si", "Ge", "Si", "Ge", "Si", "Ge", "Ge", "Sn", "Sn", "Ge", "Ge"], "positions_A": [[0.024, -0.062, 0.764], [2.02, 8.122, 2.186], [1.938, 2.078, 3.445], [0.043, 2.057, 4.972], [0.102, 8.132, 6.325], [1.994, 8.111, 7.902], [1.959, 2.04, 9.266], [0.026, 2.077, 10.79], [-0.035, 4.119, 0.667], [2.011, 4.095, 2.054], [2.048, 6.063, 3.558], [0.018, 6.084, 4.958], [0.02, 4.085, 6.413], [2.01, 4.105, 7.907], [2.021, 6.104, 9.385], [0.106, 6.085, 10.888], [4.044, 8.158, 0.786], [6.123, 8.129, 2.152], [6.203, 2.03, 3.527], [4.028, 2.055, 4.962], [3.951, 8.069, 6.433], [6.133, 0.053, 7.825], [6.202, 2.145, 9.336], [4.063, 2.065, 10.82], [4.097, 4.055, 0.722], [6.128, 4.079, 2.146], [6.095, 6.103, 3.592], [4.052, 6.074, 5.019], [4.058, 4.131, 6.522], [6.143, 4.042, 7.828], [6.108, 6.027, 9.471], [3.958, 6.089, 10.93], [0.015, 0.01, 12.181], [1.978, 8.154, 13.649], [1.941, 1.979, 15.085], [0.008, 1.985, 16.583], [0.06, 4.079, 12.288], [2.003, 4.087, 13.809], [1.993, 6.19, 15.14], [0.017, 6.159, 16.625], [4.067, 8.087, 12.341], [6.179, 8.122, 13.658], [6.235, 2.03, 15.034], [4.099, 1.932, 16.499], [4.028, 4.14, 12.409], [6.158, 4.112, 13.696], [6.173, 6.134, 15.143], [4.078, 6.238, 16.472], [8.111, 8.153, 18.026], [1.994, 8.131, 19.381], [2.018, 2.014, 20.817], [0.029, 1.986, 22.288], [0.03, 8.112, 23.702], [2.071, 8.121, 25.062], [2.112, 1.997, 26.363], [0.054, 1.981, 27.904], [0.103, 4.059, 17.959], [1.924, 4.083, 19.518], [1.952, 6.128, 20.836], [0.038, 6.154, 22.309], [0.093, 4.102, 23.61], [2.06, 4.106, 25.102], [2.039, 6.167, 26.496], [0.038, 6.19, 27.89], [4.135, 8.058, 18.105], [6.172, 8.12, 19.46], [6.119, 1.897, 20.928], [4.037, 1.967, 22.281], [4.045, 8.104, 23.669], [6.081, 8.084, 25.041], [6.029, 1.92, 26.463], [4.007, 1.908, 27.816], [3.957, 4.181, 18.012], [6.204, 4.085, 19.534], [6.186, 6.239, 20.969], [4.031, 6.17, 22.213], [3.99, 4.105, 23.573], [6.098, 4.127, 25.095], [6.123, 6.227, 26.593], [4.051, 6.231, 27.801], [8.144, 8.027, 29.396], [2.012, 8.106, 30.743], [2.0, 2.047, 32.104], [0.001, 1.984, 33.568], [0.119, 4.21, 29.276], [1.958, 4.11, 30.792], [2.007, 6.094, 32.187], [-0.009, 6.148, 33.54], [4.062, 8.103, 29.32], [6.121, 8.104, 30.69], [6.131, 1.88, 32.155], [4.059, 2.006, 33.513], [3.964, 4.099, 29.217], [6.186, 4.091, 30.794], [6.119, 6.249, 32.222], [4.062, 6.133, 33.583]]}, "run_times": ["r²SCAN+rVV10 relaxation of a strained layer in VASP, 2 runs (32 atoms): 1,986 to 3,039 s each on 16 vCPUs (AMD EPYC).", "r²SCAN and HSE06 levels of a strained layer in VASP, 2 runs (32 atoms): 1,825 to 3,772 s each on 16 vCPUs (AMD EPYC, Intel Xeon).", "r²SCAN levels of a strained layer, without and with spin–orbit coupling, in VASP, 2 runs (32 atoms): 811 to 874 s each on 16 vCPUs (AMD EPYC).", "r²SCAN relaxation of the superlattice in VASP (96 atoms): 2,156 s on 60 vCPUs (AMD EPYC)."]}